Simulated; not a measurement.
{"formula": "La4GaGe3", "space_group": "Pmm2", "property": "relaxed structure and formation energy", "method": {"name": "r²SCAN", "program": "dft", "known_error": "On alloys and other crystals with few anions or none in our tests, it missed measured formation enthalpies by 0.05 eV per atom and volumes by 1.5% on average. Its competing phases and elements may have used any of our builds. Put on one zero, their energies agreed within 0.13 meV per atom in nine of ten, but about one magnetic run in fifty ended in another state."}, "notes": ["A learned potential took the relaxation's first steps, and DFT finished it. No distortion of lower symmetry was looked for, except any that an order of spins or orbitals brings, so the crystal may be unstable against one.", "The hull is built from a list of measured and predicted phases of these elements, in the same method. Most of those were relaxed by a learned potential and then loosely by DFT, which in a few left the potential's cell as it was.", "The states at the Fermi level are averaged over about 0.1 eV.", "A label such as La1 counts that element's sites, in the structure's order.", "The formation energy is relative to double hcp La, α-Ga and diamond Ge.", "Our list of phases has no other structure of this formula, so none was compared.", "r²SCAN can give a metal moments that are too large, or that the real one lacks, and can choose the wrong order."], "structure": {"cell": {"a": 4.163, "b": 4.573, "c": 11.476}, "sites": [["La", "1a", 0, 0, 0], ["La", "1b", 0, 0.5, 0.4996], ["La", "1c", 0.5, 0, 0.2822], ["La", "1d", 0.5, 0.5, 0.7816], ["Ga", "1a", 0, 0, 0.7104], ["Ge", "1b", 0, 0.5, 0.2148], ["Ge", "1c", 0.5, 0, 0.5695], ["Ge", "1d", 0.5, 0.5, 0.0674]], "relaxed_in": "r²SCAN", "before_relaxation": {"source": "a calculated one from the Alexandria database", "space_group": "Pmm2", "cell": {"a": 4.156, "b": 4.592, "c": 11.458}, "sites": [["La", "1a", 0, 0, 0], ["La", "1b", 0, 0.5, 0.4976], ["La", "1c", 0.5, 0, 0.2767], ["La", "1d", 0.5, 0.5, 0.7791], ["Ga", "1a", 0, 0, 0.7101], ["Ge", "1b", 0, 0.5, 0.2154], ["Ge", "1c", 0.5, 0, 0.5642], ["Ge", "1d", 0.5, 0.5, 0.0629]]}}, "values": {"formation_energy_eV_per_atom": -0.898, "energy_above_hull_meV_per_atom": 40, "cohesive_energy_eV_per_atom": 4.67, "band_gap_eV": 0.0, "states_at_fermi_level_per_eV_per_atom": 0.46, "unenhanced_sommerfeld_coefficient_mJ_per_K2_per_mol_of_atoms": 1.09, "density_g_per_cm3": 6.41, "volume_Å3_per_atom": 27.31, "magnetic_order": "antiferromagnetic", "kind_of_order_is_decided_in_this_method": true, "net_moment_μB_per_formula_unit": 0.0, "dimensions_of_bonding": 3, "is_polar": true, "nearest_neighbours_Å": {"Ga–Ge": 2.64, "Ge–Ge": 2.68, "La–Ge": 3.19, "La–Ga": 3.2}, "neighbours": {"La1": "6 Ge (4 at 3.19 and 2 at 3.36 Å), 1 Ga at 3.32 Å and 6 La (2 at 3.85 and 4 at 3.98 Å)", "La2": "5 Ge (4 at 3.19 and 1 at 3.27 Å), 2 Ga at 3.33 Å and 6 La (2 at 3.85 and 4 at 3.97 Å)", "La3": "7 Ge (4 at 3.19, 1 at 3.30 and 2 at 3.36 Å) and 6 La (2 at 3.85 and 4 at 3.97 Å)", "La4": "4 Ga at 3.20 Å, 3 Ge (1 at 3.28 and 2 at 3.34 Å) and 6 La (2 at 3.85 and 4 at 3.98 Å)", "Ga": "2 Ge at 2.64 Å (104° apart) and 7 La (4 at 3.20, 1 at 3.32 and 2 at 3.33 Å)", "Ge1 and Ge3": "2 Ge at 2.68 Å (102° apart) and 7 La at 3.19 to 3.36 Å", "Ge2": "2 Ga at 2.64 Å (104° apart) and 7 La (4 at 3.19, 1 at 3.30 and 2 at 3.34 Å)"}, "lowest_mixture_of_other_formulas": [{"formula": "La4Ge3", "space_group": "I-43d", "share_of_atoms": 0.7, "formation_energy_eV_per_atom": -0.974, "structure_is_by_analogy": true}, {"formula": "La3Ga4Ge2", "space_group": "C2/m", "share_of_atoms": 0.225, "formation_energy_eV_per_atom": -0.855, "structure_is_from": "Alexandria"}, {"formula": "LaGaGe", "space_group": "P3m1", "share_of_atoms": 0.075, "formation_energy_eV_per_atom": -0.86, "structure_is_from": "Alexandria"}], "energy_above_that_mixture_meV_per_atom": 40}, "notes_on_the_results": {"notes": ["The relaxed crystal is itself among the listed phases, one built by analogy with a form of La₄GaSi₃."]}, "run_times": {"relaxation_and_ground_state": ["The learned potential PET-MAD, first guess at the structure, which DFT may not use (8 atoms): 9 s on 4 vCPUs (AMD EPYC).", "r²SCAN single point, 13 runs (8 atoms): from 20 s (210 k-points, light settings) to 61 s (210 k-points, spin-polarised, light settings) on 4 vCPUs (AMD EPYC), summing to 9.4 min.", "r²SCAN single point, 25 runs (spin-polarised): from 20 s (16 atoms, 100 k-points, light settings) to 63 s (16 atoms, 120 k-points, light settings) on 16 vCPUs (AMD EPYC), summing to 16 min.", "r²SCAN relaxation, 2 runs (8 atoms, spin-polarised, 5 steps): 32 s (192 k-points) and 48 s (432 k-points) on 16 vCPUs (AMD EPYC).", "r²SCAN single point with band energies (16 atoms, 216 k-points, bands at 116 k-points, spin-polarised): 1.7 min on 16 vCPUs (AMD EPYC).", "Together these used 5.8 vCPU-hours."]}}